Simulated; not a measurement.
{"material": "CoAl(110) on Sr-ended SrZrO₃(101) (orthorhombic perovskite structure)", "family": "metal films on oxides and halides", "design": {"metal": "CoAl(110)", "substrate": "SrZrO3(101):Sr"}, "interface": "CoAl(110) on Sr-ended SrZrO₃(101) (orthorhombic perovskite structure)", "metal_structure": "caesium chloride", "model": "A clean film on a clean face, at 0 K. It is strained to a common cell with at least six of its atoms to a layer, and never to a smaller one or a multiple of that, even where the two lattices match, so it usually meets the face at many different sites. The work of adhesion is the work to part them, or twice the metal's surface energy if that is less. The contact angle follows from it by the Young–Dupré equation.", "method": "r²SCAN+rVV10 with PAW at 450 eV, in the DFT code. The learned potential PET-MAD searched for the face's reconstruction and the film's placing, and DFT relaxed the lowest that it found, with the ceramic's lower half held and the film's outer layers rigid. There is no dipole correction. Each material's crystal and surface energy, and an insulator's band edges, were calculated once beforehand, and aren't among this design's timed runs.", "check_against_measurements": {"summary": "The work of adhesion was compared with published wetting, mostly read at second hand (Harding 1970, Ogino 1973, Li 1992, Gladkikh 2015, and others). Nearly all is of liquid drops, whose works were divided by 0.78, the median ratio of the liquids' measured tensions to the calculated surface energies. On 46 pairs, changes were 0.73 J/m² off, against 0.84 for predicting none, but changes of substrate alone were no better than predicting none, and Fe, Co and Ni on silica came out about 1 J/m² too low. So the least change is supported only for a change of metal. A single contact angle, fitted to all pairs, does better, at 0.60. Pairs that reacted in the laboratory were left out, though some are allowed here, such as Ti on MgO. The angle was not scored, and the height and the barrier are unchecked. Three pairs that were found later, on Y₂O₃ and BaTiO₃, were missed by 0.4 to 0.6 J/m², and leave those figures nearly as they are. Only 16 of the listed crystals were compared, so the rest are unchecked, as are films of Sb, Bi and compounds.", "properties": {"work of adhesion": {"bar": "missed, with an error in a change of 0.73 J/m² where at most 0.45 was allowed, and 73% of signs right where 80% were needed", "least_change_taken_as_resolved": "0.8 J/m²"}}, "failed": {"a work of adhesion's change between two substrates": "an error in a change of 0.68 J/m², against a bar of 0.45 and 0.60 for predicting no change"}}, "warnings": ["This face's ending names its highest atoms, or an ionic crystal's highest cation, which needn't make up its whole outer plane.", "The film is perfectly ordered, and none of its elements is let gather at a face. Its contact angle is only formal."], "work_of_adhesion_J_per_m2": 1.39, "work_to_part_J_per_m2": 1.39, "work_to_part_before_sides_relax_J_per_m2": 2.08, "work_to_part_by_PET_MAD_J_per_m2": 1.08, "given_back_as_sides_relax_J_per_m2": {"film": 0.49, "ceramic": 0.2}, "contact_angle_degrees": 119, "metal_surface_energy_J_per_m2": 2.67, "ceramic_surface_energy_mean_of_both_faces_J_per_m2": 1.44, "first_layer_above_highest_ceramic_atom_angstrom": 2.36, "first_layer_to_nearest_ceramic_atom": {"Al–Sr": {"least_angstrom": 3.29, "mean_angstrom": 3.32, "film_atoms": 6, "film_atoms_near_the_least": 6, "near_means_within_angstrom": 0.35}, "Al–O": {"least_angstrom": 1.92, "mean_angstrom": 2.46, "film_atoms": 6, "film_atoms_near_the_least": 4, "near_means_within_angstrom": 0.35}, "Al–Zr": {"least_angstrom": 3.99, "mean_angstrom": 4.34, "film_atoms": 6, "film_atoms_near_the_least": 4, "near_means_within_angstrom": 0.35}, "Co–Sr": {"least_angstrom": 2.84, "mean_angstrom": 3.03, "film_atoms": 6, "film_atoms_near_the_least": 5, "near_means_within_angstrom": 0.35}, "Co–O": {"least_angstrom": 3.42, "mean_angstrom": 3.54, "film_atoms": 6, "film_atoms_near_the_least": 6, "near_means_within_angstrom": 0.35}, "Co–Zr": {"least_angstrom": 5.11, "mean_angstrom": 5.24, "film_atoms": 6, "film_atoms_near_the_least": 6, "near_means_within_angstrom": 0.35}}, "in_the_top_angstrom_of_a_cell_of_the_bare_face": "4 O and 4 Sr", "area_angstrom2": 67.2, "film_principal_strains": [0.0273, -0.0296], "angle_as_laid_between_film_shortest_in_plane_bond_and_face_shortest_repeat_degrees": 33.7, "k_mesh": [3, 3, 1], "electron_barrier_with_HSE06_edges_eV": 1.45, "ceramic_HSE06_gap_on_its_mesh_eV": 5.34, "barrier_range_over_the_middle_atoms_eV": 0.62, "barrier_definition": "The bulk's HSE06 conduction edge, lined up on the electrostatic potential at the slab's middle atoms, less the slab's r²SCAN+rVV10 Fermi level. The range is the span of those atoms' line-ups. That span is between single sites of a thin, relaxed slab, and isn't the mean's error. In 173 test designs the innermost atoms alone moved the mean by at most about 0.25 eV.", "bulk_HSE06_and_r2SCAN_edges_seconds_on_16_CPUs": 61, "crystals": ["SrZrO₃ is indexed in Pnma, with a = 5.824 Å, b = 8.187 Å, c = 5.776 Å, as DFT relaxed it. It started from the Crystallography Open Database's entry 1528398, which PET-MAD relaxed first.", "CoAl is indexed in Pm-3m, with a = 2.818 Å, as DFT relaxed it. It started from the Materials Project's entry mp-284, which PET-MAD relaxed first."], "structure_relaxed_by_PET_MAD": {"cell_angstrom": [[0.0, -8.187, 0.0], [8.203, 0.0, 0.0], [0.0, 0.0, 26.04]], "elements": ["Sr", "Sr", "O", "O", "O", "O", "Sr", "Sr", "O", "O", "O", "O", "Zr", "Zr", "Zr", "Zr", "O", "O", "O", "O", "Sr", "Sr", "O", "O", "O", "O", "Sr", "Sr", "O", "O", "O", "O", "Zr", "Zr", "Zr", "Zr", "O", "O", "O", "O", "Al", "Al", "Al", "Al", "Al", "Al", "Co", "Co", "Co", "Co", "Co", "Co", "Al", "Al", "Al", "Al", "Al", "Al", "Co", "Co", "Co", "Co", "Co", "Co", "Al", "Al", "Al", "Al", "Al", "Al", "Co", "Co", "Co", "Co", "Co", "Co", "Al", "Al", "Al", "Al", "Al", "Al", "Co", "Co", "Co", "Co", "Co", "Co"], "positions_angstrom": [[6.177, -6.14, 11.822], [1.965, -6.138, 11.969], [4.537, -3.942, 12.058], [4.539, -0.153, 12.058], [7.883, -4.266, 12.064], [7.882, -8.018, 12.064], [2.227, -2.046, 11.859], [6.285, -2.048, 11.779], [0.232, -2.046, 10.301], [2.105, -4.299, 10.321], [2.106, -7.982, 10.325], [4.362, -6.14, 10.107], [0.058, -0.026, 10.007], [0.058, -4.066, 10.008], [4.166, -8.197, 10.006], [4.166, -4.082, 10.006], [3.855, -2.046, 9.783], [6.213, -3.876, 9.662], [6.212, -0.217, 9.662], [8.108, -6.14, 9.714], [2.035, -6.141, 8.07], [6.082, -6.141, 8.014], [0.383, -3.769, 7.916], [0.383, -0.325, 7.916], [3.889, -4.418, 7.914], [3.889, -7.863, 7.914], [6.393, -2.047, 7.815], [2.253, -2.051, 7.576], [4.343, -2.051, 6.148], [6.255, -4.208, 6.286], [6.254, -8.082, 6.282], [0.217, -6.143, 6.198], [4.196, -8.124, 5.964], [0.126, -0.016, 5.985], [0.12, -4.082, 5.985], [4.192, -4.167, 5.963], [8.1, -2.052, 5.69], [2.16, -3.95, 5.731], [2.164, -0.163, 5.724], [4.224, -6.146, 5.5], [7.666, -8.149, 13.953], [7.667, -12.321, 13.953], [10.316, -8.192, 14.627], [10.316, -12.277, 14.627], [12.964, -8.235, 13.947], [12.965, -12.234, 13.949], [8.916, -10.234, 14.657], [8.945, -6.14, 14.705], [11.681, -10.234, 14.69], [11.721, -6.141, 14.665], [14.455, -10.232, 14.641], [14.378, -6.139, 14.65], [7.573, -10.236, 16.566], [7.561, -6.142, 16.559], [10.306, -10.236, 16.579], [10.325, -6.142, 16.582], [13.068, -10.236, 16.552], [13.058, -6.143, 16.572], [8.91, -8.187, 16.567], [8.91, -12.285, 16.568], [11.721, -8.192, 16.567], [11.721, -12.28, 16.567], [14.417, -8.189, 16.499], [14.417, -12.282, 16.496], [7.582, -8.189, 18.547], [7.582, -12.282, 18.547], [10.316, -8.189, 18.547], [10.316, -12.282, 18.547], [13.05, -8.189, 18.547], [13.05, -12.282, 18.547], [8.949, -10.236, 18.547], [8.949, -6.142, 18.547], [11.683, -10.236, 18.547], [11.683, -6.142, 18.547], [14.417, -10.236, 18.547], [14.417, -6.142, 18.547], [7.582, -10.236, 20.54], [7.582, -6.142, 20.54], [10.316, -10.236, 20.54], [10.316, -6.142, 20.54], [13.05, -10.236, 20.54], [13.05, -6.142, 20.54], [8.949, -8.189, 20.54], [8.949, -12.282, 20.54], [11.683, -8.189, 20.54], [11.683, -12.282, 20.54], [14.417, -8.189, 20.54], [14.417, -12.282, 20.54]]}, "structure_relaxed_by_DFT": {"cell_angstrom": [[0.0, -8.187, 0.0], [8.203, 0.0, 0.0], [0.0, 0.0, 26.04]], "elements": ["Sr", "Sr", "O", "O", "O", "O", "Sr", "Sr", "O", "O", "O", "O", "Zr", "Zr", "Zr", "Zr", "O", "O", "O", "O", "Sr", "Sr", "O", "O", "O", "O", "Sr", "Sr", "O", "O", "O", "O", "Zr", "Zr", "Zr", "Zr", "O", "O", "O", "O", "Al", "Al", "Al", "Al", "Al", "Al", "Co", "Co", "Co", "Co", "Co", "Co", "Al", "Al", "Al", "Al", "Al", "Al", "Co", "Co", "Co", "Co", "Co", "Co", "Al", "Al", "Al", "Al", "Al", "Al", "Co", "Co", "Co", "Co", "Co", "Co", "Al", "Al", "Al", "Al", "Al", "Al", "Co", "Co", "Co", "Co", "Co", "Co"], "positions_angstrom": [[6.178, -6.142, 11.8], [1.986, -6.142, 11.94], [4.552, -3.922, 12.041], [4.552, -0.174, 12.041], [7.863, -4.271, 12.051], [7.863, -8.012, 12.051], [2.242, -2.048, 11.834], [6.29, -2.048, 11.765], [0.223, -2.048, 10.299], [2.108, -4.278, 10.334], [2.108, -8.006, 10.335], [4.33, -6.142, 10.125], [0.059, -0.027, 10.004], [0.059, -4.069, 10.003], [4.171, -8.203, 9.995], [4.171, -4.081, 9.996], [3.877, -2.048, 9.76], [6.215, -3.9, 9.646], [6.215, -0.195, 9.646], [8.131, -6.142, 9.717], [2.035, -6.141, 8.07], [6.082, -6.141, 8.014], [0.383, -3.769, 7.916], [0.383, -0.325, 7.916], [3.889, -4.418, 7.914], [3.889, -7.863, 7.914], [6.393, -2.047, 7.815], [2.253, -2.051, 7.576], [4.343, -2.051, 6.148], [6.255, -4.208, 6.286], [6.254, -8.082, 6.282], [0.217, -6.143, 6.198], [4.196, -8.124, 5.964], [0.126, -0.016, 5.985], [0.12, -4.082, 5.985], [4.192, -4.167, 5.963], [8.1, -2.052, 5.69], [2.16, -3.95, 5.731], [2.164, -0.163, 5.724], [4.224, -6.146, 5.5], [7.654, -8.136, 13.954], [7.654, -12.334, 13.954], [10.316, -8.188, 14.606], [10.316, -12.282, 14.606], [12.972, -8.248, 13.944], [12.972, -12.222, 13.944], [8.904, -10.235, 14.648], [8.948, -6.141, 14.701], [11.67, -10.235, 14.686], [11.743, -6.141, 14.66], [14.48, -10.235, 14.635], [14.346, -6.142, 14.644], [7.579, -10.235, 16.573], [7.562, -6.142, 16.551], [10.305, -10.235, 16.573], [10.328, -6.142, 16.574], [13.066, -10.235, 16.543], [13.053, -6.142, 16.584], [8.912, -8.186, 16.549], [8.912, -12.285, 16.549], [11.719, -8.192, 16.55], [11.719, -12.278, 16.55], [14.417, -8.189, 16.478], [14.417, -12.282, 16.478], [7.581, -8.188, 18.541], [7.581, -12.282, 18.541], [10.316, -8.188, 18.541], [10.316, -12.282, 18.541], [13.05, -8.188, 18.541], [13.05, -12.282, 18.541], [8.948, -10.235, 18.541], [8.948, -6.141, 18.541], [11.683, -10.235, 18.541], [11.683, -6.141, 18.541], [14.417, -10.235, 18.541], [14.417, -6.141, 18.541], [7.581, -10.235, 20.534], [7.581, -6.141, 20.534], [10.316, -10.235, 20.534], [10.316, -6.141, 20.534], [13.05, -10.235, 20.534], [13.05, -6.141, 20.534], [8.948, -8.188, 20.534], [8.948, -12.282, 20.534], [11.683, -8.188, 20.534], [11.683, -12.282, 20.534], [14.417, -8.188, 20.534], [14.417, -12.282, 20.534]]}, "run_times": ["search of a film's placings with PET-MAD (88 atoms): 93 s on 16 vCPUs (AMD EPYC).", "r²SCAN+rVV10 relaxation of a slab, 5 runs (40 to 88 atoms): 38 to 220 s each on 16 vCPUs (AMD EPYC, Intel Xeon).", "r²SCAN+rVV10 levels of a slab (88 atoms): 61 s on 16 vCPUs (AMD EPYC)."]}